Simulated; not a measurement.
{"formula": "Zr3Pd2Ga4", "space_group": "C2/m", "property": "Bader charges", "method": {"name": "r²SCAN, with Bader's analysis of the density", "program": "our DFT code", "known_error": "In our tests on over 100 crystals, our DFT code's and VASP's mean charges of an element differed by 0.01 e in the median, and by about 0.3 e at most, in perchlorates, where our DFT code's match a calculation with all the electrons."}, "notes": ["Sites are numbered by element in the order of the structure's list, and are given only where an element's atoms differ by 0.05 e or more.", "A Bader charge is not an oxidation state: in a salt it's usually smaller, and in an alloy it also counts how the atoms share the space.", "Our own script averages the atoms' charges, and gives any maximum of the density on a bond between two like atoms of a non-metal or metalloid to those atoms.", "Electrons between the atoms, as in an electride, count as an atom's unless the density has a maximum there."], "structure": {"cell": {"a": 9.766, "b": 4.409, "c": 8.31, "beta": 119.09}, "sites": [["Zr", "2a", 0, 0, 0], ["Zr", "4i", 0.339, 0, 0.3262], ["Pd", "4i", 0.3877, 0, 0.7227], ["Ga", "4i", 0.0823, 0, 0.4131], ["Ga", "4i", 0.2987, 0, 0.9631]], "relaxed_in": "r²SCAN", "starting_structure": "a calculated one from the Alexandria database"}, "values": {"mean_charges_e": {"Zr": 1.38, "Pd": -1.22, "Ga": -0.42}, "charges_of_unlike_sites_e": {"Ga1": -0.34, "Ga2": -0.5}, "mean_basin_volumes_Å3": {"Zr": 15.0, "Pd": 20.5, "Ga": 17.5}}, "ground_state": {"method": "r²SCAN", "program": "our DFT code", "energy_above_hull_meV_per_atom": 50, "magnetic_order": "none"}, "run_times": {"this_property": ["Our DFT code, r²SCAN single point with Bader charges (9 atoms, 576 k-points): 18 s on 16 vCPUs (AMD EPYC)."]}}